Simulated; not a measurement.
{"formula": "Na2MnGe2Se6", "space_group": "I4/mcm", "property": "relaxed structure and formation energy", "method": {"name": "r²SCAN+rVV10", "program": "dft", "known_error": "On compounds with a large volume per atom in our tests, it missed measured formation enthalpies by 0.06 eV per atom and volumes by 1.7% on average. Its competing phases and elements may have used any of our builds. Put on one zero, their energies agreed within 0.13 meV per atom in nine of ten, but about one magnetic run in fifty ended in another state."}, "notes": ["The hull is built from a list of measured and predicted phases of these elements, in the same method. Most of those were relaxed by a learned potential and then loosely by DFT, which in a few left the potential's cell as it was.", "In our tests the cohesive energies of 22 transition metals missed by 0.4 eV per atom on average, and a compound carries its elements' errors in proportion.", "A label such as Se1 counts that element's sites, in the structure's order.", "Our list of phases has no other structure of this formula, so none was compared.", "Its gap is called direct or indirect in the zone of the magnetic cell, which is twice as large as the crystal's primitive cell and folds its bands.", "Without a U, the gap in r²SCAN+rVV10 of a compound with moments on an open d shell can be several times too narrow.", "r²SCAN+rVV10 can choose the wrong magnetic order, or give one to a crystal that really has none."], "structure": {"cell": {"a": 7.745, "c": 18.98}, "sites": [["Na", "8f", 0, 0, 0.1116], ["Mn", "4b", 0, 0.5, 0.25], ["Ge", "8g", 0, 0.5, 0.0848], ["Se", "8h", 0.1639, 0.6639, 0], ["Se", "16l", 0.1712, 0.6712, 0.3411]], "relaxed_in": "r²SCAN+rVV10", "before_relaxation": {"source": "a measured one from the Crystallography Open Database", "space_group": "I4/mcm", "cell": {"a": 7.772, "c": 19.077}, "sites": [["Na", "8f", 0, 0, 0.113], ["Mn", "4b", 0, 0.5, 0.25], ["Ge", "8g", 0, 0.5, 0.0842], ["Se", "8h", 0.1624, 0.6624, 0], ["Se", "16l", 0.1705, 0.6705, 0.3423]]}}, "values": {"formation_energy_eV_per_atom": -0.742, "energy_above_hull_meV_per_atom": 6, "cohesive_energy_eV_per_atom": 3.47, "band_gap_eV": 1.57, "gap_is_direct": false, "least_direct_gap_eV": 1.6, "density_g_per_cm3": 4.2, "volume_Å3_per_atom": 25.88, "magnetic_order": "antiferromagnetic", "kind_of_order_is_decided_in_this_method": true, "net_moment_μB_per_formula_unit": 0.0, "dimensions_of_bonding": 3, "is_polar": false, "nearest_neighbours_Å": {"Ge–Se": 2.34, "Mn–Se": 2.55, "Na–Se": 3.01}, "neighbours": {"Na": "8 Se (4 at 3.01 and 4 at 3.59 Å)", "Mn": "4 Se at 2.55 Å [MnSe₄ tetrahedron, angles 95 to 117°]", "Ge": "4 Se (2 at 2.34 and 2 at 2.41 Å) [GeSe₄ tetrahedron, angles 96 to 114°]", "Se1": "2 Ge at 2.41 Å (84° apart) and 4 Na at 3.59 Å", "Se2": "1 Ge at 2.34 Å, 1 Mn at 2.55 Å (Ge–Se–Mn 80°) and 2 Na at 3.01 Å"}, "shortest_distances_of_other_pairs_Å": {"Mn–Ge": 3.14, "Ge–Ge": 3.22, "Na–Ge": 3.91}, "lowest_mixture_of_other_formulas": [{"formula": "Na2Ge2Se5", "space_group": "Pna2_1", "share_of_atoms": 0.818, "formation_energy_eV_per_atom": -0.707, "structure_is_from": "the Materials Project"}, {"formula": "MnSe", "space_group": "P6_3/mmc", "share_of_atoms": 0.182, "formation_energy_eV_per_atom": -0.93, "structure_is_from": "the Materials Project"}], "energy_above_that_mixture_meV_per_atom": 6}, "measured": ["Measured at 153 K: a = 7.772 Å and c = 19.077 Å (Zhou et al., Journal of Materials Chemistry C, 2016; COD 7235124). The relaxed volume is 1.2% smaller. In the measured cell, the relaxed fractional coordinates put every atom within 0.03 Å of its measured place.", "The measured optical gap is 1.93 eV, an indirect gap, at an unstated temperature, by UV-vis-NIR spectroscopy, taken here to be of the form with space group I4/mcm (Zhou et al., Journal of Materials Chemistry C, 2016).", "The measured magnetic order is antiferromagnetic, at low temperature (Zhou et al., Journal of Materials Chemistry C, 2016).", "The measured Néel temperature is 11 K (Zhou et al., Journal of Materials Chemistry C, 2016).", "A real order can be non-collinear, or repeat over a longer distance than any of the few arrangements that are calculated.", "Measured on Na2MnGe2Se6 (tetragonal): density 4.15 g/cm³ (153 K, calculated from X-ray cell).", "Measured on Na2MnGe2Se6 (tetragonal): density 4.15 g/cm³ (153 K, X-ray density, X-ray diffraction).", "Measured: volume 26.19 Å³/atom (153 K, diffraction)."], "notes_on_the_results": {"notes": ["DFT reaches this structure both by itself and after a learned potential has taken the relaxation's first steps. No distortion of lower symmetry was looked for, except any that an order of spins or orbitals brings, so the crystal may be unstable against one.", "Through its 8 Se, Na shares a face with 1 Na, edges with 4 Na and 4 Ge, and corners with 4 Na, 4 Mn and 4 Ge. Through its 4 Se, Mn shares edges with 2 Ge, and corners with 8 Na. Through its 4 Se, Ge shares edges with 4 Na, 1 Mn and 1 Ge, and corners with 4 Na.", "The formation energy is relative to bcc Na, antiferromagnetic δ-Mn (lower in r²SCAN+rVV10 than its usual form), diamond Ge and trigonal Se."]}, "run_times": {"relaxation_and_ground_state": ["r²SCAN+rVV10 single point, 4 runs (22 atoms, spin-polarised): from 26 s (16 k-points, light settings) to 44 s (3×3×3 k-mesh) on 4 vCPUs (Intel Xeon), summing to 2.5 min.", "r²SCAN+rVV10 single point, 9 runs (spin-polarised): from 11 s (44 atoms, 8 k-points, light settings) to 24 s (44 atoms, 32 k-points) on 16 vCPUs, summing to 2.4 min.", "r²SCAN+rVV10 relaxation, 2 runs (22 atoms, spin-polarised): 20 s (16 k-points, 6 steps) and 23 s (9 k-points, 5 steps) on 16 vCPUs.", "r²SCAN+rVV10 single point with band energies, 2 runs (44 atoms, 32 k-points, spin-polarised): 79 s (bands at 10 k-points) and 98 s (bands at 16 k-points) on 16 vCPUs.", "Together these used 1.8 vCPU-hours."]}}